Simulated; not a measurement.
{"formula": "Y(SeO3)F", "space_group": "P2_1/m", "property": "point defect", "of": {"defect": "O on F's site"}, "method": {"name": "r²SCAN supercell at one k-point, searched from several starting structures in PBEsol, corrected for its size, and set against HSE06's band edges", "program": "VASP 6.6.1, with our DFT code for the band edges and the permittivity, and pydefect 0.10.1 for the correction", "known_error": "This sort of defect wasn't checked systematically, but donors' levels deeper than 0.1 eV were 0.4 eV from measured ones on average, and anion vacancies' 0.6 eV; formation energies were 0.5 eV off for Schottky and Frenkel pairs, nearly all in halides, and a like calculation of neutral oxygen vacancies was 0.8 eV off."}, "notes": ["The remaining notes are on the crystal's structure and ground state.", "A real form can lie above another if it is made at high pressure or temperature. DFT can also misrank two forms, as r²SCAN puts rutile above anatase, and hcp Co above bcc.", "The gap in r²SCAN is typically 20 to 30% too narrow, by our tests."], "caution": "Some of these results are doubtful; see the notes after them.", "values": {"host_band_gap_eV": 5.5, "stable_charges": [1, 0, -1], "transition_levels": [{"charges": "+1/0", "above_valence_band_eV": 0.52, "below_conduction_band_eV": 4.98}, {"charges": "0/-1", "above_valence_band_eV": 1.55, "below_conduction_band_eV": 3.95}], "formation_energy_with_fermi_level_at_valence_band_top_eV": {"+2": 1.48, "+1": 1.46, "0": 1.98, "-1": 3.53}, "formation_energy_with_fermi_level_in_mid_gap_eV": 0.78, "growth_for_these_energies": {"favours_the_defect": "most", "chemical_potentials_from_elements_at_0_K_eV": {"O": -1.1, "F": -3.18}, "in_equilibrium_with": ["the phases into which the crystal would decompose, in its place", "O₂ gas at 1000 K and 1 bar", "solid YF₃ from the Materials Project", "solid Y₃O₂F₅ (structure by analogy)"]}, "opposite_growth": {"chemical_potentials_from_elements_at_0_K_eV": {"O": -1.1, "F": -2.86}, "in_equilibrium_with": ["the phases into which the crystal would decompose, in its place", "O₂ gas at 1000 K and 1 bar", "elemental Se", "solid YF₃ from the Materials Project", "solid Y₃(SeO₃)₄F (structure by analogy)"], "adds_to_formation_energy_eV": 0.31}, "unpaired_electrons": {"+1": 0, "0": 1, "-1": 0}, "capture_of_a_carrier": {"charge_before": 0, "captures": "electron", "zero_phonon_line_eV": 3.95, "relaxation_energy_eV": null, "mean_phonon_energy_meV": null, "huang_rhys_factor": null, "classical_barrier_to_nonradiative_capture_eV": null, "emission_peak_if_radiative_eV": null, "emission_width_at_300_K_eV": null}}, "structure": {"cell": {"a": 4.387, "b": 7.013, "c": 6.562, "beta": 95.62}, "sites": [["Y", "2e", 0.0397, 0.25, 0.1326], ["Se", "2e", 0.8175, 0.25, 0.6486], ["O", "2e", 0.0777, 0.25, 0.4796], ["O", "4f", 0.0564, 0.574, 0.1806], ["F", "2e", 0.5392, 0.25, 0.1412]], "relaxed_in": "r²SCAN", "starting_structure": "a calculated one from the Materials Project"}, "ground_state": {"method": "r²SCAN", "program": "our DFT code", "energy_above_hull_meV_per_atom": 11, "magnetic_order": "none"}, "notes_on_the_results": {"notes": ["Charges from +3 to −1 were calculated, in a supercell of 48 atoms whose images lie 9.6 Å apart. There, at one mean-value k-point, away from Γ, VASP relaxed about 30 defect structures with PBEsol, and then, with r²SCAN, the best at each charge that the defect held. A relaxation stops, often at its first step in the second functional, once it is predicted to gain under 4 meV more in the first or 8 meV in the second, and that gain is counted. One that runs out of steps may have up to 50 meV left. The size correction (after Kumagai and Oba) uses a static permittivity of 4.9 to 10.1 by axis.", "Aligned by the mean electrostatic potential, HSE06's valence-band top lies 0.60 eV below r²SCAN's, and its conduction-band bottom 0.46 eV above r²SCAN's, whose gap is 4.44 eV with the supercell's settings. Unless it is said below, a deep level stays put while those edges move, so its depth changes by that edge's shift.", "At a charge of −1, it has 2 Y at 2.05 Å, where F had 2 Y at 2.19 Å. At a charge of 0, with one unpaired electron and 88% of the atoms' spin on one O, it has 2 Y at 2.27 Å, where F had 2 Y at 2.19 Å. At a charge of +1, it has 1 O at 1.46 Å and 2 Y at 2.29 to 2.36 Å, where F had 2 Y at 2.19 Å, and lies 0.7 Å off the site, and one O atom has moved 1.2 Å towards the defect's site.", "These energies put the crystal 11 meV per atom above its competing phases of other formulas, which is within the functional's error, so it is taken as level with them, which narrows the chemical potentials' range or fixes them.", "At a charge of 0 the defect can capture an electron from the conduction-band bottom, which frees 3.95 eV. The energy that the atoms then give to phonons is too sensitive to the small forces that were left on the initial structure, so it isn't given, and nor is what follows from it. Any error in HSE06's gap passes into these energies. The electron is taken from its band's edge, though by this method it first traps itself in this crystal, by 1.41 eV, which would lower the zero-phonon line by as much.", "Where this defect's charge is +3 or +2, an atom has left its site, or a carrier lies some way off, so the defect has no clear centre. The size correction's point charge is then put at whichever of several places, among the defect's parts, makes the correction largest. One point charge describes so extended a defect only roughly, so those energies and their levels are less sure.", "With the Fermi level at the valence-band top, the formation energy is 3.59 eV at a charge of +3. By these runs that charge is never stable, and in a larger cell the defect may not keep it.", "F₂ and O₂ are taken as no richer than at 1000 K and 1 bar, and all else is at 0 K. With the Fermi level less than 1.97 eV below the conduction-band bottom its energy is below zero, so it would form until it had pushed the Fermi level back.", "At a charge of +2, where it isn't stable, the last carriers may be the band's own, which only so small a cell holds near the defect. The level (+1/0) lies inside r²SCAN's own valence band, and would leave the gap if it moved with that edge to HSE06's. By this method, the last hole at a charge of +1 is bound hardly more deeply, if at all, than one that traps itself in the perfect crystal, which gains 0.65 eV with its self-interaction avoided. So it may belong or pass to the host, and that charge may not be stable. Only the nearest neighbours are listed, so longer bonds may be left out. HSE06 often makes so wide a gap too narrow, by a few tenths of an eV or, in the widest, by over 2 eV, so levels may lie further from one edge or both than is given, and one just inside the true gap may be missed. The edges' error also passes into the formation energies of charged states, and of those with a shallow or localised carrier.", "At positive charges the search also started with this O bonded to a neighbouring atom. Where that left a charge with several likely forms, r²SCAN relaxed each, and chose among them. A lower form that none of the starts leads to isn't ruled out.", "The remaining notes are on the crystal's structure and ground state.", "Another structure of this formula, one from the Materials Project in space group P2_1/c, lies 7 meV per atom below the crystal."]}, "run_times": {"this_property": ["Our DFT code, r²SCAN single point (12 atoms, 48 k-points): 6 s on 4 vCPUs (Intel Xeon 6975P-C).", "Our DFT code, HSE06 single point with band energies (12 atoms, 24 k-points, bands at 3 k-points): 42 s on 16 vCPUs (Intel Xeon).", "Our DFT code, r²SCAN single point with band energies (12 atoms, 84 k-points, bands at 4 k-points): 10 s on 4 vCPUs (Intel Xeon 6975P-C).", "Our DFT code, r²SCAN DFPT Γ-point phonons, permittivity and Born charges with their ground state (12 atoms, 48 k-points, further k-points of its own for the field's response): 40 s on 4 vCPUs (AMD EPYC 9R45).", "pydefect, finite-size charge corrections, 31 runs: 2 to 4 s each on 4 vCPUs, summing to 87 s.", "Its runs, timed or not, include those on the perfect crystal, and any on an element, but not those behind its hull of competing phases."]}}